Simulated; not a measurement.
{"formula": "FeCo7", "space_group": "P4/mmm", "property": "plasma frequency and Fermi velocity", "method": {"name": "r²SCAN", "program": "The DFT code and BoltzTraP2 26.3.1", "known_error": "In our tests on 28 metals, its plasma frequencies missed the measured ones by 13% in the median and were mostly too high, most of all in the magnets Fe and FeSn, at 1.7 and 2.6 times the measured."}, "notes": ["BoltzTraP2 interpolated the bands from 231 irreducible k-points. The sums over the Fermi surface are at 300 K, without spin–orbit coupling. The plasma frequency is Drude's, unscreened. All electrons are taken to have one mean free path λ, which isn't calculated. Correlations that make electrons heavier are left out.", "These are the figures of the magnetic order that is given, and can change much with that order.", "The remaining notes are on the crystal's structure and ground state.", "r²SCAN puts the magnetic metals Cr, Fe and Co too low in energy beside many of their compounds, so one that has been made can seem unstable, most of all where that element is among its competing phases.", "r²SCAN can give a metal moments that are too large, or that the real one lacks, and can choose the wrong order."], "structure": {"cell": {"a": 4.978, "c": 3.536}, "sites": [["Fe", "1a", 0, 0, 0], ["Co", "1c", 0.5, 0.5, 0], ["Co", "2f", 0, 0.5, 0], ["Co", "4k", 0.2529, 0.2529, 0.5]], "relaxed_in": "r²SCAN", "starting_structure": "a calculated one from the Alexandria database"}, "values": {"plasma_frequency_eV": 6.98, "rms_fermi_velocity_1e5_m_per_s": 6.18, "resistivity_times_mean_free_path_1e-16_ohm_m2": 7.86, "lowest_plasma_frequency_eV": 6.82, "highest_plasma_frequency_eV": 7.29, "resistivity_times_mean_free_path_along_best_axis_1e-16_ohm_m2": 6.15, "resistivity_times_mean_free_path_along_worst_axis_1e-16_ohm_m2": 9.12, "spin_polarisation_of_current_percent": 58}, "ground_state": {"method": "r²SCAN", "program": "dft", "energy_above_hull_meV_per_atom": 45, "magnetic_order": "ferromagnetic"}, "notes_on_the_results": {"notes": ["The plasma frequency is 6.82 eV in the ab plane and 7.29 along c, with a root mean square of 6.98.", "The resistivity times λ is 9.12 × 10⁻¹⁶ Ω m² in the ab plane and 6.15 along c, with a harmonic mean of 7.86.", "The mean plasma frequency is 6.20 eV for the majority spin and 3.21 eV for the minority spin, which add in squares. In these sums the two spins have 0.12 and 0.41 states per eV and atom, with root-mean-square velocities of 11.4 and 3.25 × 10⁵ m/s. With one relaxation time, the current's spin polarisation is 58%, in favour of the majority spin."]}, "run_times": {"this_property": ["r²SCAN single point with band energies, 3 runs (8 atoms, 980 k-points, spin-polarised): from 14 s (bands at 96 k-points) to 25 s (bands at 320 k-points) on 16 vCPUs (AMD EPYC), summing to 60 s.", "BoltzTraP2, band interpolation and Boltzmann transport, 2 runs (8 atoms): 33 s (23 bands, 231 irreducible k-points) and 35 s (25 bands, 96 irreducible k-points) on 4 vCPUs (AMD EPYC).", "Together these used 21 vCPU-minutes."]}}